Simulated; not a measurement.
{"formula": "MgNi3C", "space_group": "Pm-3m", "property": "sound speeds, the Debye temperature, and rough estimates of the thermal conductivity", "method": {"name": "Christoffel's equation for sound, starting from the crystal as relaxed in vdW-DF-cx", "program": "VASP 6.6.1", "run_in": "vdW-DF-cx", "by_quantity": ["Debye temperature, longitudinal speed of sound, transverse speed of sound: vdW-DF-cx, from the elastic constants"], "in_general": "The elastic constants, from strained cells in the ground state's own method, give the speeds and the Debye temperature. Cahill's model gives the conductivity of a glass, and Slack's formula a rough one for the crystal, with no scattering calculated and the anharmonicity guessed from Poisson's ratio. In our test on 51 measured crystals, with r²SCAN's elastic constants, Slack's was typically off by a factor of 2.6, either way. The ground state's own program gives the stresses. Our own scripts fit the elastic constants to them, and apply the published formulas."}, "values": {"longitudinal_sound_speed_of_a_polycrystal_in_km/s": 6.39, "shear_sound_speed_of_a_polycrystal_in_km/s": 3.0, "Debye_mean_of_the_sound_speeds_in_km/s": 3.28, "highest_sound_speed_in_any_direction_in_km/s": 7.22, "lowest_sound_speed_in_any_direction_in_km/s": 2.36, "acoustic_impedance_of_a_polycrystal_in_MRayl": 41.5, "Debye_temperature_from_the_elastic_constants_in_K": 441, "least_lattice_thermal_conductivity_at_300_K_by_Cahill's_model_in_W/(m_K)": 1.16, "lattice_thermal_conductivity_at_300_K_by_Slack's_formula_in_W/(m_K)": null}, "structure": {"cell": {"a": 3.786}, "sites": [["Mg", "1a", 0, 0, 0], ["Ni", "3c", 0, 0.5, 0.5], ["C", "1b", 0.5, 0.5, 0.5]], "relaxed_in": "vdW-DF-cx", "starting_structure": "a calculated one from the Materials Project"}, "notes_on_the_results": {"notes": ["Sound, from the elastic constants by VASP's vdW-DF-cx: in a polycrystal 6.39 km/s lengthwise and 3.00 in shear, from a bulk modulus of 187 GPa, a shear modulus of 58.6 GPa and a density of 6.50 g/cm³. Its acoustic impedance is 41.5 MRayl.", "The three waves' speeds in km/s are 7.22, 2.36 and 2.36 along a. Over all directions they range from 2.36 to 7.22.", "Debye temperature: 441 K, from a mean speed of 3.28 km/s, which is over the single crystal's directions and weights the slowest waves most.", "Cahill's model gives 1.16 W/(m K) at 300 K for the conductivity that its lattice would have as a glass, which is roughly the least that it could have.", "In vdW-DF-cx it is a metal, whose electrons carry and scatter heat, so Slack's estimate is left out."]}, "run_times": {"this_calculation": ["The learned potential PET-OMat, finite-difference Hessian to precondition DFT's relaxation, 2 runs (5 atoms): 1 s each on 4 vCPUs (AMD EPYC).", "VASP, vdW-DF-cx relaxation in a fixed cell for the elastic constants, 2 runs (5 atoms, 18×18×18 k-mesh, 1 step): 6.3 to 14 min each on 16 vCPUs (AMD EPYC).", "Together these used 5.5 vCPU-hours."]}}